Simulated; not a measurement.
{"formula": "NiSi2", "space_group": "Cmce", "property": "surface energy and work function", "of": {"face": "(0 0 1)", "terminations": ["2 Si, with Si at 0.51 Å beneath it as cut", "Si, with 2 Ni at 0.85 Å beneath it as cut"]}, "method": {"name": "r²SCAN on a slab", "program": "dft", "known_error": "In our r²SCAN tests, work functions were 0.2 eV too low on average and up to 0.7 (37 faces of 16 crystals), and five elements' mean surface energies within 21% of measurement; compounds' are untested."}, "notes": ["The slab has no spin, so any moment that Ni would take up at the face is left out.", "The surface stress is rough: in our test on one face of a metal, it went from 0.8 to 1.9 N/m with the mesh and the thickness.", "The cut breaks 28.9 Ni–Si (2.32 to 2.40 Å) and 7.2 Si–Si (2.63 Å) bonds per nm², for the two new faces together.", "The slab's two sides differ, so its energy and stress are their means, and any pair of numbers is in the order of the terminations.", "The slab is bare and stoichiometric. A learned potential (PET-OMat) chose its cut and starting positions, from which r²SCAN relaxed it, with its middle held. A reconstruction may have been missed, and no other thickness was tried."], "values": {"mean_surface_energy_J_per_m2": 1.5, "work_function_eV": [4.72, 4.86], "mean_tensile_surface_stress_averaged_over_directions_N_per_m": -0.1, "outer_atoms_move_out_from_slab_middle_A": [{"Si": -0.1}, {"Si": -0.14}]}, "measured": ["Measured on NiSi2 (Fm-3m): work function 5.03 eV."], "structure": {"cell": {"a": 10.132, "b": 5.471, "c": 5.469}, "sites": [["Ni", "8d", 0.1206, 0, 0], ["Si", "8e", 0.25, 0.2435, 0.25], ["Si", "8f", 0, 0.1545, 0.344]], "relaxed_in": "r²SCAN", "starting_structure": "a calculated one from the Alexandria database", "slab": {"atoms": 24, "thickness_A": 10.9, "surface_cell": {"a": 5.47, "b": 5.76, "gamma": 61.6}}}, "ground_state": {"method": "r²SCAN", "program": "dft", "energy_above_hull_meV_per_atom": 76, "magnetic_order": "none"}, "notes_on_the_results": {"notes": ["Another cut of this face gives 1.49 J/m², as the mean of its two sides.", "Another cut of this face gives 1.48 J/m².", "The remaining notes are on the crystal's structure and ground state.", "The crystal lies 76 meV per atom above another structure of this formula, a measured one (COD 1537763) in space group Fm-3m."]}, "run_times": {"this_property": ["The learned potential PET-OMat, first guess at the structure, which DFT may not use (12 atoms): 9 s on 4 vCPUs (Intel Xeon).", "The learned potential PET-OMat, screening and relaxations of candidate slabs, 4 runs (at most 112 atoms): from 45 s (1 face) to 4.0 min (14 faces) on 16 vCPUs, summing to 6.6 min.", "r²SCAN relaxation in a fixed cell, 5 runs (cell with vacuum, 5 steps): from 29 s (24 atoms, 49 k-points) to 64 s (48 atoms, 28 k-points) on 16 vCPUs (AMD EPYC), summing to 3.5 min.", "r²SCAN single point, 10 runs: from 12 s (12 atoms, 1,200 k-points) to 2.0 min (48 atoms, 60 k-points, cell with vacuum) on 16 vCPUs (AMD EPYC), summing to 7.0 min.", "Together these used 4.6 vCPU-hours.", "These runs were for 5 cuts of its faces together."]}}